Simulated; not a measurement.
{"formula": "Ca2ZnO3", "space_group": "Immm", "property": "electric field gradients and quadrupole couplings", "method": {"name": "r²SCAN", "program": "dft", "known_error": "In our tests on 74 crystals, 83 quadrupole couplings of various elements lay typically 10% from the measured ones, and within 25% four times in five, though small ones can be far off."}, "notes": ["The gradients are for atoms at rest. Vzz is the tensor's principal value of largest size. A coupling is the size of eQVzz/h, for the isotope's tabulated quadrupole moment Q (Stone, IAEA, INDC(NDS)-0833, 2021). A site's number counts its element's sites in the structure's order.", "The remaining notes are on the crystal's structure and ground state.", "The gap in r²SCAN is typically 20 to 30% too narrow, by our tests."], "structure": {"cell": {"a": 3.251, "b": 4.703, "c": 9.702}, "sites": [["Ca", "4i", 0, 0, 0.3353], ["Zn", "2a", 0, 0, 0], ["O", "2d", 0.5, 0, 0.5], ["O", "4j", 0.5, 0, 0.1529]], "relaxed_in": "r²SCAN", "starting_structure": "a calculated one from the Alexandria database"}, "values": {"sites": {"Ca": {"Vzz_1e21_V_per_m2": -0.48, "asymmetry": 0.51, "isotope": "43Ca", "quadrupole_coupling_size_MHz": 0.472, "highest_NQR_line_MHz": 0.099}, "Zn": {"Vzz_1e21_V_per_m2": 3.86, "asymmetry": 0.49, "Vzz_axis": "along b (towards a neighbouring O)", "isotope": "67Zn", "quadrupole_coupling_size_MHz": 11.4, "highest_NQR_line_MHz": 3.28}, "O1": {"Vzz_1e21_V_per_m2": 6.33, "asymmetry": 0.18, "isotope": "17O", "quadrupole_coupling_size_MHz": 3.92, "highest_NQR_line_MHz": 1.17}, "O2": {"Vzz_1e21_V_per_m2": -3.81, "asymmetry": 0.7, "isotope": "17O", "quadrupole_coupling_size_MHz": 2.36, "highest_NQR_line_MHz": 0.655}}}, "ground_state": {"method": "r²SCAN", "program": "dft", "energy_above_hull_meV_per_atom": 90, "magnetic_order": "none"}, "notes_on_the_results": {"notes": ["The remaining notes are on the crystal's structure and ground state.", "The crystal's relaxation began in space group C2/m with 6 atoms in the primitive cell, and ended within 0.03 Å of the higher symmetry of space group Immm."]}, "run_times": {"this_property": ["r²SCAN single point with electric field gradients (6 atoms, 480 k-points): 10 s on 4 vCPUs (AMD EPYC)."]}}